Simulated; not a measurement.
{"formula": "Ba3SrCl8", "space_group": "I4/mmm", "property": "refractive index and optical absorption", "method": {"name": "r²SCAN+rVV10 by independent particles, moved to HSE06's gap, without excitons, local fields, phonons or spin–orbit coupling", "program": "dft", "known_error": "In our tests on 54 crystals with direct gaps over 1.2 eV, it missed the refractive index measured below the gap by 3% on average, while Abbe numbers were about a quarter too high, and absorption near the edge was often only half the measured."}, "notes": ["The onsets rest on HSE06's gap, which is too narrow in such halides, and leave out excitons, which lower a real edge and so take back part of that error. In our tests on five, that gap lay from 1.5 eV under the measured edge of absorption to 0.3 above it.", "Coordinates of k are in the reciprocal axes of the conventional cell.", "The remaining notes are on the crystal's structure and ground state.", "The gap of a halide in r²SCAN+rVV10 is typically 25 to 35% too narrow, by our tests."], "structure": {"cell": {"a": 7.208, "c": 14.407}, "sites": [["Ba", "2a", 0, 0, 0], ["Ba", "4d", 0, 0.5, 0.25], ["Sr", "2b", 0, 0, 0.5], ["Cl", "16m", 0.2443, 0.2443, 0.3777]], "relaxed_in": "r²SCAN+rVV10", "starting_structure": "a calculated one from the Alexandria database"}, "values": {"refractive_index_at_long_wavelengths": 1.7, "electronic_permittivity": 2.88, "refractive_index_at_589_nm": 1.72, "birefringence_at_long_wavelengths": 0.0, "birefringence_at_589_nm": 0.0, "abbe_number": 48, "onset_of_direct_absorption_at_1_per_μm_eV": 6.95, "onset_above_band_gap_eV": 0.34, "onset_of_direct_absorption_at_10_per_μm_eV": 7.46, "direct_absorption_at_589_nm_per_μm": 0, "efficiency_of_an_ideal_solar_cell_0.5_μm_thick_by_direct_absorption_percent": 0.0}, "ground_state": {"method": "r²SCAN+rVV10", "program": "dft", "energy_above_hull_meV_per_atom": 22, "magnetic_order": "none"}, "notes_on_the_results": {"notes": ["Every transition is moved up by 0.94 eV, which makes the least direct gap 6.61 eV, as in HSE06. That is also its band gap.", "The transition across r²SCAN+rVV10's least direct gap, at the zone-boundary point k = (0, 0, 1), is forbidden or nearly so: its Kane energy 2|p|²/m is under 0.01 eV. The first transition at that point whose mean Kane energy is 1 eV or more lies 1.32 eV higher.", "Direct absorption that is under 1 per μm, but can still matter in a thick piece, begins at the least direct gap of 6.61 eV.", "Up to 14 eV, the mean ε₂, smoothed by 0.1 eV, has peaks of 7.6 at 9.1 eV and 4.1 at 10.9 eV."]}, "run_times": {"this_property": ["HSE06 single point with band energies (12 atoms, 16 k-points, bands at 2 k-points): 21 s on 16 vCPUs (Intel Xeon).", "r²SCAN+rVV10 single point with independent-particle optics (12 atoms, 75 k-points, 139 bands, k·p interpolation between the k-points): 70 s on 4 vCPUs (Intel Xeon).", "r²SCAN+rVV10 single point with independent-particle optics (12 atoms, 75 k-points, 1 k-point for the optics, 61 empty bands): 35 s on 4 vCPUs (Intel Xeon).", "Together these used 13 vCPU-minutes."]}}